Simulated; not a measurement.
{"formula": "La5PdAg4", "space_group": "P4/mmm", "property": "optical response and colour of a metal", "method": {"name": "r²SCAN", "program": "dft", "known_error": "In our tests on 21 metals, its reflectance near 633 nm missed the measured one by 4 percentage points in the median, but by 19 to 28 in copper, TiN and AuAl₂, and in an earlier test by 38 in VN."}, "notes": ["The spectrum is that of independent particles, without local fields or spin–orbit coupling. The free electrons' damping isn't calculated, but taken as 0.1 eV. The transitions between bands are smeared by 0.1 eV, and their lifetimes, which would smooth peaks and dips, are left out.", "A reflectance is a flat surface's at normal incidence, and the colour is that of its mirror reflection in daylight. They and ε are means over polarisations. The film is free-standing and has that mean ε, and the sunlight is AM1.5G. The sphere is far smaller than the wavelength, and a value for a range is a mean over photon energy. The dip is the lowest clear local minimum from 390 to 750 nm, and its place is only rough.", "r²SCAN puts the filled d bands of Ag too high, so any transitions from them begin too low, in a true metal by some tenths of an eV. r²SCAN misplaces the f levels of La, so the transitions from or to them are unreliable.", "The lowest plasmon is taken as the first energy at which ε₁ rises through zero with an ε₂ under 2, or under 5 if that zero is sharp. The strongest peak of energy loss can lie far higher. Over 8 eV ε₁ often grazes zero, so the plasmon can be many eV wide, and another zero could have counted. Its energy hasn't been tested against measurement."], "values": {"unscreened_plasma_energy_of_free_electrons_eV": 4.54, "least_unscreened_plasma_energy_over_polarisations_eV": 4.28, "polarisation_of_plasmon_and_onset": "none, as they are those of the mean ε", "lowest_plasmon_eV": 10.67, "interband_onset_eV": null, "reflectance_percent": {"450 nm": 44, "550 nm": 52, "633 nm": 46, "650 nm": 48}, "permittivity_at_633_nm": {"ε1": -1.0, "ε2": 11}, "dip_in_reflectance": {"wavelength_nm": 610, "reflectance_percent": 43}, "interband_ε2": {"0.5 eV": 45, "0.75 eV": 25, "1 eV": 19, "1.25 eV": 15, "1.5 eV": 14, "2 eV": 11, "3 eV": 7.8, "5 eV": 5.7}, "plasmonic_quality_−ε1/ε2_at_633_nm": 0.09, "colour_CIELAB": {"L*": 76, "a*": -11, "b*": 5, "C*": 12}, "sunlight_absorbed_by_an_opaque_piece_percent": 42, "daylight_through_a_10_nm_film_percent": 32, "width_of_hyperbolic_range_eV": 0.0, "absorption_of_a_small_sphere_in_water_um2_per_um3": {"400 to 700 nm": 25, "700 to 1350 nm": 8.6}, "mean_interband_ε2_from_800_to_2500_nm": 21}, "structure": {"cell": {"a": 3.776, "c": 19.033}, "sites": [["La", "1a", 0, 0, 0], ["La", "2g", 0, 0, 0.2033], ["La", "2g", 0, 0, 0.4085], ["Pd", "1d", 0.5, 0.5, 0.5], ["Ag", "2h", 0.5, 0.5, 0.1019], ["Ag", "2h", 0.5, 0.5, 0.3035]], "relaxed_in": "r²SCAN", "starting_structure": "a calculated one from the Alexandria database"}, "ground_state": {"method": "r²SCAN", "program": "dft", "energy_above_hull_meV_per_atom": 25, "magnetic_order": "none"}, "notes_on_the_results": {"notes": ["The free electrons' plasma energy is 4.54 eV (4.7 across c and 4.3 along c). The mean ε₁ first rises through zero at 2.01 eV, but with an ε₂ of 11 that is too damped to count as a plasmon. The lowest zero that is sharp, or has little loss, is the plasmon at 10.67 eV.", "Up to 8 eV, the mean ε₂ of the transitions between bands has local peaks of 16 at 2.2 eV and 7.1 at 5.6 eV. It is already over 1 at 0.3 eV, the lowest energy that is looked at, so no onset is given. A clear window, in which it stays under 1 just above the plasmon, is looked for only where the plasmon lies under 5 eV.", "Between 0.5 and 5 eV, a small sphere of it in water absorbs with its most prominent peak at 1.96 eV, where its cross-section for each volume is 18 μm² per μm³ and ε is −1.2 + 11i for the polarisation that absorbs most. By 5 eV that cross-section has risen further, to 67. The sphere's plasmon needs ε₁ near −3.5 and a small ε₂.", "From 4.21 eV to 4.35 eV, ε₁ is negative for one polarisation and positive for another, and that is the widest of several such stretches. But to count as hyperbolic it has to be larger in size than ε₂ in both, and no such range is 0.05 eV wide. Within that stretch it comes nearest at 4.27 eV, where ε is 0.36 + 7.6i across c and −0.31 + 7.5i along c."]}, "run_times": {"this_property": ["r²SCAN single point with independent-particle optics (10 atoms, 256 k-points, 128-point k-mesh for the optics, 218 bands, k·p interpolation between the k-points): 2.2 min on 4 vCPUs (AMD EPYC)."]}}